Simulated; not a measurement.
{"fragment": "CH2CH2I", "formula": "C2H4I", "covered_by": "PF3*, 3 in the cell, or 2.9 a nm²", "face": "Ru(0001)", "about": "Part of a network of reactions for the thermal atomic layer deposition of Ru on itself. The slab was cut from the crystal at rev-vdW-DF2's lattice (a = 2.711, c = 4.276 Å), and is 6.4 Å thick, with its lowest 50% of atoms held. In rev-vdW-DF2's tests of this slab with Cl, CO and an adatom, a finer k-mesh than the energies' moved an energy of adsorption by up to 0.01 eV (0.5%), a wider cell (where the site was the same) by 0.01 eV (0.6%), and more held layers by 0.07 eV (3.3%), where the percentages are of those energies' mean size.", "method": "Plane-wave PAW DFT in our DFT code. rev-vdW-DF2 made the structures and vibrations, from starts that learned potentials proposed, and r²SCAN+rVV10, optB88-vdW and RPBE are single points on those structures. optB88-vdW is close kin to rev-vdW-DF2, so their agreement shows little. RPBE has no dispersion, so it binds large fragments too weakly, to the slab and to each other. A star marks what is adsorbed. Energies are electronic, with no zero-point energy unless they say so. PET-MAD ran with D3 dispersion. The slab is Ru64, with its lowest 32 atoms held, in a cell of 1.02 nm² by 22.5 Å, with a dipole correction. Its k-mesh is 2×2 shifted for structures and 3×3 shifted for energies, which are extrapolated from a Gaussian smearing of 0.2 eV. Each energy had a search for lower electronic states. rev-vdW-DF2's also tested for a magnet, and the other methods have spin only where it found one. In a bond or a structure the slab's atoms are marked (s) and the layer's (l), and z is from the slab's highest atom under the layer alone. Atoms count as bonded within 1.22 times the sum of their covalent radii plus 0.1 Å, and hollows of different stacking aren't told apart. Wavenumbers are with the slab held still, so by the reduced mass the stretch of a bond to one of its atoms is too low, by up to about half where that atom is much the lighter. The layer is held still too, so the stretch of a heavy atom's bond to one of its light atoms can be several times too low. The layer's copies are spectators, and whatever the equation names is added to them. Every structure has that same count, which stay whole on the slab but are arranged anew, and its energy is taken against the layer alone, as its own search arranged it, which needn't be the lowest way. What is added can squeeze the spectators into the rest of a small cell, which can cost more than on a wide face at this coverage. Only a metal atom that is added, bare or in a complex, may bond to spectators, and not if one of its ligands is their like. Any other bond to one counts as another species, and so as another step. Whether such a layer would form, or last at a process's temperature, isn't tested here.", "the_layer_alone_in_rev-vdW-DF2": {"copies_by_their_bonds": {"P to 1 Ru": 3}}, "known_errors": ["Against 9 binding energies of H, O and small molecules on Ru, Rh and Ir, derived from measurements, the mean absolute error was 0.33 eV (29% of the mean size) in rev-vdW-DF2, 0.49 (43%) in r²SCAN+rVV10, 0.33 (29%) in optB88-vdW and 0.29 (25%) in RPBE. In rev-vdW-DF2, all of them were too strong. RPBE's error is mostly that of NH₃ and two alkanes, which it binds too weakly or not at all. In rev-vdW-DF2, 7 differences between them of over 0.2 eV (0.61 on average) were 25% off, and 100% had the right sign. So rev-vdW-DF2 missed our pass mark (0.2 eV and 25%, with differences under 50% off and 85% right in sign). Trends between faces are barely tested. No measured case had a halogen, a precursor or a large ligand, or was on Mo or a compound.", "That check is of clean faces. Among spectators only two values were checked, water's binding among O on Ru and CO's barrier to burning among O on Rh (with 0.44 of a layer, against the measured 0.5), and the mean absolute error was 0.18 eV (20% of the mean size) in rev-vdW-DF2, 0.33 (37%) in r²SCAN+rVV10, 0.18 (21%) in optB88-vdW and 0.27 (30%) in RPBE. These are too few for a pass.", "A lower arrangement may exist. A fragment that is no step's reactant has seldom had such a start.", "Of 161 random states and tops on covered faces, a search twice as long from another seed found one lower by over 0.1 eV for 29 (18%), by 1.12 eV at most, and only a higher one for 25. It found one for 1 of the 2 that had none.", "In 14 random cases with no spin in the narrower cells, VASP's r²SCAN+rVV10 gave the saddles' heights over their two ends within 0.008 eV of this program's on average (1.0% of their mean size), and 0.04 eV at worst."], "search": "The learned potential PET-MAD relaxed 72 starts, and then 48 changes to the lowest. Some were set aside, as it broke up (26 starts); a spectator broke up (13 starts). Another learned potential relaxed the lowest again. DFT relaxed 5 of the proposed structures.", "reaction": "2 CH4(g) + HI(g) → CH2CH2I* + 2.5 H2(g)", "its_energy_eV": {"covered": {"rev-vdW-DF2": 0.17, "r²SCAN+rVV10": 0.11, "optB88-vdW": 0.23, "RPBE": 2.12, "range": "2.01 eV, 306% of their mean size (0.12 eV without RPBE)", "signs": "agree"}}, "in_rev-vdW-DF2": {"bonded": "C to 2 Ru; H to 1 Ru; I to 3 Ru", "bonds_to_the_slab_Å": {"C1–Ru(s)": [2.17, 2.45], "H2–Ru(s)": [1.96], "I7–Ru(s)": [2.69, 2.69, 3.16]}, "own_bonds_Å": {"C1–H2": 1.15, "C1–H3": 1.12, "C1–C4": 1.5, "C4–H5": 1.09, "C4–H6": 1.1, "C4–I7": 2.33}, "bader_charge_e": -0.04, "bader_charges_e": {"C1": -0.24, "H2": -0.02, "H3": 0.04, "C4": -0.1, "H5": 0.07, "H6": 0.06, "I7": 0.15}, "work_function_eV": {"the_layer_alone": 5.68, "with_it": 5.01}, "wavenumbers_cm-1": "54 74 124 151 207 268 351 426 589 716 959 985 1034 1092 1232 1359 1399 2408 2755 2983 3084", "to_the_nearest_spectators_Å": ["H3–F(l) 2.33", "H2–F(l) 2.41", "I7–F(l) 3.36"], "structure_Å": "C1 0.00 0.00 1.76; H2 -0.31 -1.11 1.80; H3 -0.94 0.54 2.06; C4 0.96 0.17 2.90; H5 1.13 1.20 3.21; H6 0.82 -0.51 3.75; I7 3.10 -0.47 2.21; Ru(s) -0.46 -1.51 -0.11; Ru(s) 0.81 0.79 -0.09; Ru(s) 2.27 -1.54 -0.12; Ru(s) 4.95 -1.54 -0.12; Ru(s) 3.57 0.83 -0.09; F(l) -1.31 2.56 3.15; F(l) -2.20 -1.72 3.16; F(l) 1.15 -3.04 3.19"}, "notes": ["On the clean face it relaxed to C2H4* + I*."], "doubts": ["Some of these results are doubtful; see the notes after them."], "notes_on_the_results": {"doubts": ["In rev-vdW-DF2 2 of 5 starts of CH2CH2I* didn't stay as they were. The lowest of those became C2H4* + I*, 1.64 eV below the given state, which may be short-lived."]}, "run_times": ["a search for a fragment's layers with the learned potential PET-MAD (96 atoms): 1,696 s on 16 vCPUs (AMD EPYC).", "anneals by molecular dynamics, and relaxations with a learned potential, and not DFT (76 atoms): 89 s on one shared H100.", "relaxations with a learned potential, and not DFT, 2 runs (76 to 83 atoms): 2 s each on one shared H100.", "rev-vdW-DF2 relaxation of a slab in our DFT code, 9 runs (76 to 83 atoms): 71 to 435 s each on 16 vCPUs (AMD EPYC, Intel Xeon).", "rev-vdW-DF2 single point on a slab in our DFT code, with a search for lower electronic states, 4 runs (76 to 83 atoms): 54 to 848 s each on 16 vCPUs (AMD EPYC, Intel Xeon).", "a search for a fragment's poses with the learned potential PET-MAD (71 atoms): 662 s on 16 vCPUs (AMD EPYC).", "a search for a fragment's poses among spectators with the learned potential PET-MAD (83 atoms): 413 s on 16 vCPUs (AMD EPYC).", "r²SCAN+rVV10 single point on a slab in our DFT code, with a search for lower electronic states, 2 runs (76 to 83 atoms): 126 to 240 s each on 16 vCPUs (AMD EPYC, Intel Xeon).", "optB88-vdW single point on a slab in our DFT code, with a search for lower electronic states, 2 runs (76 to 83 atoms): 47 to 76 s each on 16 vCPUs (AMD EPYC).", "RPBE single point on a slab in our DFT code, with a search for lower electronic states, 2 runs (76 to 83 atoms): 32 to 58 s each on 16 vCPUs (AMD EPYC, Intel Xeon).", "rev-vdW-DF2 force constants of an adsorbate by finite differences in our DFT code, 2 runs (83 atoms): 381 to 862 s each on 16 vCPUs (AMD EPYC, Intel Xeon)."]}